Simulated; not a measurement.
{"formula": "BaSr2In2O6", "space_group": "I4/mmm", "property": "electric field gradients and quadrupole couplings", "method": {"name": "r²SCAN", "program": "dft", "known_error": "In our tests on 74 crystals, 83 quadrupole couplings of various elements lay typically 10% from the measured ones, and within 25% four times in five, though small ones can be far off."}, "notes": ["The gradients are for atoms at rest. Vzz is the tensor's principal value of largest size. A coupling is the size of eQVzz/h, for the isotope's tabulated quadrupole moment Q (Stone, IAEA, INDC(NDS)-0833, 2021). A site's number counts its element's sites in the structure's order.", "Spin–orbit coupling is left out, which can move the gradients at and beside In. In our tests it moved some heavy elements' by next to nothing, and Bi's in Bi₂Se₃ by over half.", "The remaining notes are on the crystal's structure and ground state.", "Another structure of this formula, one from the Materials Project in space group I4mm, lies 40 meV per atom below the crystal.", "The gap of an oxide of Zn, Cd, In or tetravalent Sn in r²SCAN is often half the real one."], "structure": {"cell": {"a": 4.158, "c": 20.991}, "sites": [["Ba", "2a", 0, 0, 0], ["Sr", "4e", 0, 0, 0.1842], ["In", "4e", 0, 0, 0.3939], ["O", "4e", 0, 0, 0.2962], ["O", "8g", 0, 0.5, 0.0875]], "relaxed_in": "r²SCAN", "starting_structure": "a calculated one from the Open Quantum Materials Database"}, "values": {"sites": {"Ba": {"Vzz_1e21_V_per_m2": -16.0, "asymmetry": 0.0, "isotope": "137Ba", "quadrupole_coupling_size_MHz": 91.5, "highest_NQR_line_MHz": 45.7}, "Sr": {"Vzz_1e21_V_per_m2": -9.16, "asymmetry": 0.0, "isotope": "87Sr", "quadrupole_coupling_size_MHz": 67.6, "highest_NQR_line_MHz": 11.3}, "In": {"Vzz_1e21_V_per_m2": 4.08, "asymmetry": 0.0, "Vzz_axis": "along c (towards a neighbouring O)", "isotope": "115In", "quadrupole_coupling_size_MHz": 76.2, "highest_NQR_line_MHz": 12.7}, "O1": {"Vzz_1e21_V_per_m2": 2.66, "asymmetry": 0.0, "isotope": "17O", "quadrupole_coupling_size_MHz": 1.65, "highest_NQR_line_MHz": 0.494}, "O2": {"Vzz_1e21_V_per_m2": 8.44, "asymmetry": 0.48, "isotope": "17O", "quadrupole_coupling_size_MHz": 5.23, "highest_NQR_line_MHz": 1.5}}}, "ground_state": {"method": "r²SCAN", "program": "dft", "energy_above_hull_meV_per_atom": 86, "magnetic_order": "none"}, "notes_on_the_results": {"notes": ["By Löwdin's projections, In's p orbital along the axis of Vzz holds 0.43 electrons, and the two across it 0.44 each on average. These counts move charge from anions to cations, so they compare only between sites with like neighbours, and to about 0.03 electron. In our tests an imbalance of under 0.2 electron followed the gradient poorly."]}, "run_times": {"this_property": ["r²SCAN single point with electric field gradients (11 atoms, 243 k-points): 9 s on 4 vCPUs (AMD EPYC).", "r²SCAN single point (11 atoms, 243 k-points): 11 s on 4 vCPUs (AMD EPYC).", "Together these used 80 vCPU-seconds."]}}